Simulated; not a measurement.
{"formula": "AgPSe3", "space_group": "C2/m", "property": "Bader charges", "method": {"name": "r²SCAN+rVV10, with Bader's analysis of the density", "program": "our DFT code", "known_error": "In our tests on over 100 crystals, our DFT code's and VASP's mean charges of an element differed by 0.01 e in the median, and by about 0.3 e at most, in perchlorates, where our DFT code's match a calculation with all the electrons."}, "notes": ["Sites are numbered by element in the order of the structure's list, and are given only where an element's atoms differ by 0.05 e or more.", "A Bader charge is not an oxidation state: in a salt it's usually smaller, and in an alloy it also counts how the atoms share the space.", "Our own script averages the atoms' charges, and gives any maximum of the density on a bond between two like atoms of a non-metal or metalloid to those atoms.", "The remaining notes are on the crystal's structure and ground state.", "r²SCAN+rVV10 puts Cu's and Ag's filled d levels too high, so such a compound's gap is typically 0.6 to 1.1 eV too narrow, and can close."], "values": {"mean_charges_e": {"Ag": 0.38, "P": 0.47, "Se": -0.29}, "charges_of_unlike_sites_e": {"Se1": -0.16, "Se2": -0.35, "Se3": -0.35}, "mean_basin_volumes_Å3": {"Ag": 21.3, "P": 14.9, "Se": 27.0}}, "structure": {"cell": {"a": 12.088, "b": 7.108, "c": 6.92, "beta": 127.87}, "sites": [["Ag", "4g", 0, 0.2142, 0], ["P", "4i", 0.1586, 0, 0.7263], ["Se", "4h", 0, 0.2378, 0.5], ["Se", "4i", 0.2187, 0, 0.0979], ["Se", "4i", 0.3235, 0, 0.6895]], "relaxed_in": "r²SCAN+rVV10", "starting_structure": "a calculated one, made by putting other elements into a structure from the Materials Project or the Crystallography Open Database and relaxing it with the learned potential PET-OMat"}, "ground_state": {"method": "r²SCAN+rVV10", "program": "our DFT code", "energy_above_hull_meV_per_atom": 15, "magnetic_order": "none"}, "run_times": {"this_property": ["Our DFT code, r²SCAN+rVV10 single point with Bader charges (10 atoms, 189 k-points): 13 s on 16 vCPUs (AMD EPYC)."]}}